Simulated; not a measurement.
{"formula": "LiBr", "space_group": "Fm-3m", "property": "the elastic constants, and the bulk, shear and Young's moduli", "method": {"name": "small strains, starting from the crystal as relaxed in PBE+D3", "program": "our DFT code", "run_in": "PBE+D3", "as_run": ["Our DFT code strained the relaxed crystal, in PBE+D3."], "in_general": "The cell is strained slightly along each independent direction, its atoms are relaxed, and the elastic constants are read from the stresses, in the ground state's own method and magnetic order. The moduli are Hill's means for a dense polycrystal at 0 K. They say how a perfect crystal gives at first, and nothing of when it yields or breaks. Our DFT code, VASP or ABINIT gives the forces and stresses, and our own scripts fit the constants to them. Outside our DFT code they also relax the atoms, and they correct VASP's stress for its cutoff."}, "notes": ["Our DFT code strained the relaxed crystal, in PBE+D3."], "structure": {"cell": {"a": 5.379}, "sites": [["Li", "4a", 0, 0, 0], ["Br", "4b", 0.5, 0.5, 0.5]], "relaxed_in": "PBE+D3", "starting_structure": "a measured one from the Crystallography Open Database"}, "values": {"bulk_modulus_in_GPa": 31, "shear_modulus_in_GPa": 21, "Young's_modulus_in_GPa": 52}, "notes_on_the_results": {"notes": ["Elastic constants in GPa (atoms relaxed under strains of about 1%): C₁₁ = 57.4, C₁₂ = 17.7, C₄₄ = 22.1.", "A polycrystal, by Hill's mean: bulk modulus 30.9 GPa, shear modulus 21.1 GPa, Young's modulus 51.7 GPa, Poisson's ratio 0.22."]}, "run_times": {"this_calculation": ["Our DFT code, PBE+D3 relaxation in a fixed cell for the elastic constants, 2 runs (2 atoms, 8×8×8 k-mesh, 1 step): 2 to 4 s each on 4 vCPUs (Intel Xeon)."]}}